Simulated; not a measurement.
{"formula": "Al4B6O15", "space_group": "R3", "property": "point defect", "of": {"defect": "Al on B's site", "site": ["B", "9b", 0.1968, 0.1356, 0.6579]}, "method": {"name": "HSE06 supercell at one k-point, with the atoms held where r²SCAN left them after a search in PBEsol, and corrected for its size", "program": "VASP 6.6.1, with our DFT code for the band gap and the permittivities, and pydefect 0.10.1 for the correction", "known_error": "This sort of defect wasn't checked systematically, but donors' levels deeper than 0.1 eV were 0.3 eV from measured ones on average, and anion vacancies' 0.5 eV."}, "notes": ["An electron that might trap itself beside it wasn't sought. This Al has its usual valence at a charge of 0, so at −2 the last electrons may be trapped on the host's atoms beside it. Only the nearest neighbours are listed, so longer bonds may be left out.", "The remaining notes are on the crystal's structure and ground state.", "The gap in r²SCAN is typically 20 to 30% too narrow, by our tests."], "caution": "Some of these results are doubtful; see the notes after them.", "structure": {"cell": {"a": 11.44, "c": 6.48}, "sites": [["Al", "3a", 0, 0, 0], ["Al", "9b", 0.0243, 0.7675, 0.0578], ["B", "9b", 0.185, 0.0422, 0.3136], ["B", "9b", 0.1968, 0.1356, 0.6579], ["O", "9b", 0.0578, 0.155, 0.1805], ["O", "9b", 0.0702, 0.6844, 0.2594], ["O", "9b", 0.1549, 0.1176, 0.8594], ["O", "9b", 0.1622, 0.0274, 0.5254], ["O", "9b", 0.1748, 0.7979, 0.8999]], "relaxed_in": "r²SCAN", "starting_structure": "a calculated one from the Materials Project"}, "values": {"host_band_gap_eV": 7.76, "stable_charges": null, "transition_levels": [{"charges": "+1/0", "above_valence_band_eV": null, "below_conduction_band_eV": null}, {"charges": "0/-2", "above_valence_band_eV": 6.13, "below_conduction_band_eV": 1.63}]}, "ground_state": {"method": "r²SCAN", "program": "our DFT code", "energy_above_hull_meV_per_atom": 0, "magnetic_order": "none"}, "notes_on_the_results": {"notes": ["Charges from +2 to −2 were calculated, in a supercell of 100 atoms whose images lie 10.9 Å apart. There, at one mean-value k-point, away from Γ, VASP relaxed 19 defect structures with PBEsol, and then, with r²SCAN, the best at each charge that the defect held. A relaxation stops, often at its first step in the second functional, once it is predicted to gain under 4 meV more in the first or 8 meV in the second, and that gain is counted. One that runs out of steps may have up to 50 meV left. The size correction (after Kumagai and Oba) uses a static permittivity of 5.2 to 6.0 by axis. Of two sites it is on the one that is lowest at a charge of 0, by 0.06 eV in PBEsol. Its other charges were started only there, and on another site its levels may differ.", "VASP then ran HSE06 on four of the defect's structures and on the perfect cell, with the atoms held. Those are the states that were stable in r²SCAN or might become so, and the hybrid hasn't tested any other charge. The valence-band top is the perfect cell's highest level, moved by r²SCAN's step from its k-point to the true top, and the gap of 7.8 eV is HSE06's by our DFT code.", "The study in r²SCAN has these doubts. At a charge of +1, but for the move of the valence-band top to HSE06's, holes are bound hardly more deeply than in the perfect crystal, if at all, and may lie on the host. So that charge isn't counted. Whether a charge more positive than 0 is stable isn't known, since that turns on an energy that this method can't give. The hybrid ran only on its structures, so a level beside a charge of +1 isn't settled here either.", "As the Fermi level rises through the gap, the defect's charge seems to go from +1 to 0, then −2. (+1/0) isn't settled, and came out 0.73 eV above the valence-band top and 7.03 eV below the conduction-band bottom. (0/−2) lies 6.13 eV above the valence-band top and 1.63 eV below the conduction-band bottom. It takes more than one electron at once (negative U), and there the charge −1 lies 0.38 eV higher.", "Counting from the valence-band top, the study from r²SCAN's energies, in the same gap, has (+1/0) at 0.99 eV; (0/−2) at 6.17 eV. Not all of that study's levels are settled.", "At a charge of 0, it has 4 O at 1.68 to 1.94 Å, where B had 3 O at 1.35 to 1.39 Å, and lies 0.6 Å off the site. At a charge of +1, with one unpaired electron and 86% of the atoms' spin on two O, it has 4 O at 1.69 to 1.88 Å, where B had 3 O at 1.35 to 1.39 Å, and lies 0.7 Å off the site. At a charge of −2, it has 3 O at 1.77 to 1.81 Å, where B had 3 O at 1.35 to 1.39 Å, and lies 1.1 Å off the site.", "HSE06 often makes so wide a gap too narrow, by a few tenths of an eV or, in the widest, by over 2 eV, so levels may lie further from one edge or both than is given, and one just inside the true gap may be missed."]}, "run_times": {"this_property": ["Our DFT code, r²SCAN single point (25 atoms, 54 k-points): 15 s on 4 vCPUs (AMD EPYC).", "Our DFT code, HSE06 single point (25 atoms, 3×3×3 k-mesh): 25 s on 16 vCPUs (AMD EPYC).", "Our DFT code, r²SCAN single point with band energies (25 atoms, 80 k-points, bands at 4 k-points): 16 s on 4 vCPUs (AMD EPYC).", "Our DFT code, r²SCAN DFPT Γ-point phonons, permittivity and Born charges with their ground state (25 atoms, 54 k-points, further k-points of its own for the field's response): 46 s on 16 vCPUs (AMD EPYC).", "pydefect, finite-size charge corrections, 21 runs: 2 to 3 s each on 4 vCPUs, summing to 45 s.", "Its runs, timed or not, include those on the perfect crystal, and the semilocal search for the defect's structures."]}}